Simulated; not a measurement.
{"material": "Ir(111) on Mg-ended KMgF₃(001) (cubic perovskite structure)", "family": "metal films on oxides and halides", "design": {"metal": "Ir(111)", "substrate": "KMgF3(001):Mg"}, "interface": "Ir(111) on Mg-ended KMgF₃(001) (cubic perovskite structure)", "metal_structure": "fcc", "model": "A clean film on a clean face, at 0 K. It is strained to a common cell with at least six of its atoms to a layer, and never to a smaller one or a multiple of that, even where the two lattices match, so it usually meets the face at many different sites. The work of adhesion is the work to part them, or twice the metal's surface energy if that is less. The contact angle follows from it by the Young–Dupré equation.", "method": "r²SCAN+rVV10 with PAW at 450 eV, in the DFT code. The learned potential PET-MAD searched for the face's reconstruction and the film's placing, and DFT relaxed the lowest that it found, with the ceramic's lower half held and the film's outer layers rigid. There is no dipole correction. Each material's crystal and surface energy, and an insulator's band edges, were calculated once beforehand, and aren't among this design's timed runs.", "check_against_measurements": {"summary": "The work of adhesion was compared with published wetting, mostly read at second hand (Harding 1970, Ogino 1973, Li 1992, Gladkikh 2015, and others). Nearly all is of liquid drops, whose works were divided by 0.78, the median ratio of the liquids' measured tensions to the calculated surface energies. On 46 pairs, changes were 0.73 J/m² off, against 0.84 for predicting none, but changes of substrate alone were no better than predicting none, and Fe, Co and Ni on silica came out about 1 J/m² too low. So the least change is supported only for a change of metal. A single contact angle, fitted to all pairs, does better, at 0.60. Pairs that reacted in the laboratory were left out, though some are allowed here, such as Ti on MgO. The angle was not scored, and the height and the barrier are unchecked. Three pairs that were found later, on Y₂O₃ and BaTiO₃, were missed by 0.4 to 0.6 J/m², and leave those figures nearly as they are. Only 16 of the listed crystals were compared, so the rest are unchecked, as are films of Sb, Bi and compounds.", "properties": {"work of adhesion": {"bar": "missed, with an error in a change of 0.73 J/m² where at most 0.45 was allowed, and 73% of signs right where 80% were needed", "least_change_taken_as_resolved": "0.8 J/m²"}}, "failed": {"a work of adhesion's change between two substrates": "an error in a change of 0.68 J/m², against a bar of 0.45 and 0.60 for predicting no change"}}, "warnings": ["This face's ending names its highest atoms, or an ionic crystal's highest cation, which needn't make up its whole outer plane."], "work_of_adhesion_J_per_m2": 0.56, "work_to_part_J_per_m2": 0.56, "work_to_part_before_sides_relax_J_per_m2": 0.6, "work_to_part_by_PET_MAD_J_per_m2": 0.3, "given_back_as_sides_relax_J_per_m2": {"film": 0.01, "ceramic": 0.03}, "contact_angle_degrees": 144, "metal_surface_energy_J_per_m2": 2.91, "ceramic_surface_energy_mean_of_both_faces_J_per_m2": 0.71, "first_layer_above_highest_ceramic_atom_angstrom": 2.71, "first_layer_to_nearest_ceramic_atom": {"Ir–K": {"least_angstrom": 4.92, "mean_angstrom": 5.15, "film_atoms": 12, "film_atoms_near_the_least": 10, "near_means_within_angstrom": 0.35}, "Ir–F": {"least_angstrom": 2.7, "mean_angstrom": 3.11, "film_atoms": 12, "film_atoms_near_the_least": 4, "near_means_within_angstrom": 0.35}, "Ir–Mg": {"least_angstrom": 3.02, "mean_angstrom": 3.37, "film_atoms": 12, "film_atoms_near_the_least": 7, "near_means_within_angstrom": 0.35}}, "in_the_top_angstrom_of_a_cell_of_the_bare_face": "2 F and 1 Mg", "area_angstrom2": 78.5, "film_principal_strains": [0.0333, -0.0057], "angle_as_laid_between_film_shortest_in_plane_bond_and_face_shortest_repeat_degrees": 14.0, "k_mesh": [5, 2, 1], "electron_barrier_with_HSE06_edges_eV": 5.26, "ceramic_HSE06_gap_on_its_mesh_eV": 9.72, "barrier_range_over_the_middle_atoms_eV": 0.15, "barrier_definition": "The bulk's HSE06 conduction edge, lined up on the electrostatic potential at the slab's middle atoms, less the slab's r²SCAN+rVV10 Fermi level. The range is the span of those atoms' line-ups. That span is between single sites of a thin, relaxed slab, and isn't the mean's error. In 173 test designs the innermost atoms alone moved the mean by at most about 0.25 eV.", "bulk_HSE06_and_r2SCAN_edges_seconds_on_16_CPUs": 21, "crystals": ["KMgF₃ is indexed in Pm-3m, with a = 3.962 Å, as DFT relaxed it. It started from the Crystallography Open Database's entry 9006966, which PET-MAD relaxed first."], "structure_relaxed_by_PET_MAD": {"cell_angstrom": [[3.962, 3.962, 0.0], [-11.886, 7.924, 0.0], [0.0, 0.0, 30.43]], "elements": ["K", "K", "K", "K", "K", "F", "F", "F", "F", "F", "Mg", "Mg", "Mg", "Mg", "Mg", "F", "F", "F", "F", "F", "F", "F", "F", "F", "F", "K", "K", "K", "K", "K", "F", "F", "F", "F", "F", "Mg", "Mg", "Mg", "Mg", "Mg", "F", "F", "F", "F", "F", "F", "F", "F", "F", "F", "K", "K", "K", "K", "K", "F", "F", "F", "F", "F", "Mg", "Mg", "Mg", "Mg", "Mg", "F", "F", "F", "F", "F", "F", "F", "F", "F", "F", "Ir", "Ir", "Ir", "Ir", "Ir", "Ir", "Ir", "Ir", "Ir", "Ir", "Ir", "Ir", "Ir", "Ir", "Ir", "Ir", "Ir", "Ir", "Ir", "Ir", "Ir", "Ir", "Ir", "Ir", "Ir", "Ir", "Ir", "Ir", "Ir", "Ir", "Ir", "Ir", "Ir", "Ir", "Ir", "Ir", "Ir", "Ir", "Ir", "Ir", "Ir", "Ir", "Ir", "Ir", "Ir", "Ir", "Ir", "Ir"], "positions_angstrom": [[-7.924, 7.924, 5.567], [-3.962, 3.962, 5.567], [-3.962, 7.924, 5.567], [-11.886, 7.924, 5.567], [0.0, 3.962, 5.567], [-5.943, 9.905, 5.5], [-1.981, 5.943, 5.5], [-5.943, 5.943, 5.5], [1.981, 1.981, 5.5], [-1.981, 1.981, 5.5], [-5.943, 9.906, 7.466], [-1.981, 5.943, 7.466], [-5.943, 5.943, 7.466], [1.981, 1.981, 7.466], [-1.981, 1.981, 7.466], [-7.924, 9.905, 7.494], [-3.962, 5.943, 7.494], [-7.924, 5.943, 7.494], [0.0, 1.981, 7.494], [0.0, 5.943, 7.494], [-5.943, 7.924, 7.494], [-1.981, 3.962, 7.494], [-5.943, 3.962, 7.494], [-9.905, 7.924, 7.494], [1.981, 3.962, 7.494], [-7.924, 7.924, 9.465], [-3.962, 3.962, 9.465], [-3.962, 7.924, 9.465], [0.0, 0.0, 9.465], [0.0, 3.962, 9.465], [-5.943, 9.905, 9.465], [-1.981, 5.943, 9.465], [-5.943, 5.943, 9.465], [1.981, 1.981, 9.465], [-1.981, 1.981, 9.465], [-5.938, 9.906, 11.462], [-1.979, 5.946, 11.459], [-5.944, 5.948, 11.457], [1.98, 1.988, 11.464], [-1.974, 1.979, 11.46], [-7.923, 9.909, 11.48], [-3.963, 5.946, 11.464], [-7.923, 5.947, 11.449], [0.003, 1.982, 11.453], [0.006, 5.943, 11.469], [-5.944, 7.928, 11.454], [-1.978, 3.96, 11.472], [-5.943, 3.967, 11.463], [-9.904, 7.929, 11.481], [1.984, 3.964, 11.452], [-7.923, 7.933, 13.48], [-3.959, 3.965, 13.48], [-3.958, 7.926, 13.48], [0.015, -0.004, 13.481], [-0.0, 3.968, 13.481], [-5.909, 9.888, 13.462], [-1.981, 5.951, 13.445], [-5.968, 5.97, 13.459], [1.949, 2.027, 13.473], [-1.938, 1.943, 13.468], [-5.941, 9.918, 15.433], [-1.976, 5.947, 15.41], [-5.94, 5.952, 15.418], [2.0, 1.98, 15.442], [-1.973, 1.988, 15.428], [-7.918, 9.9, 15.407], [-3.96, 5.947, 15.428], [-7.926, 5.979, 15.523], [0.022, 1.992, 15.562], [0.008, 5.93, 15.413], [-5.942, 7.942, 15.505], [-1.976, 3.962, 15.412], [-5.948, 3.968, 15.429], [-9.912, 7.928, 15.414], [2.029, 3.964, 15.575], [0.391, 1.836, 18.368], [-6.866, 11.087, 18.384], [-2.249, 2.512, 18.418], [2.375, 3.82, 18.363], [-8.847, 9.109, 18.389], [-5.539, 5.8, 18.426], [-0.915, 7.125, 18.398], [-0.266, 4.49, 18.398], [-8.177, 6.461, 18.375], [-3.563, 7.782, 18.4], [-2.903, 5.135, 18.403], [-6.206, 8.432, 18.379], [0.853, 3.372, 20.55], [-10.374, 8.666, 20.54], [-1.784, 4.043, 20.568], [-1.133, 1.392, 20.558], [-8.394, 10.643, 20.541], [-5.085, 7.339, 20.565], [-4.43, 4.692, 20.586], [0.19, 6.016, 20.564], [-7.73, 7.99, 20.56], [-7.071, 5.354, 20.56], [-2.448, 6.675, 20.56], [-5.752, 9.976, 20.543], [1.306, 4.901, 22.716], [1.966, 2.259, 22.716], [-1.336, 5.561, 22.716], [-0.676, 2.92, 22.716], [-0.015, 0.278, 22.716], [-4.638, 8.863, 22.716], [-3.977, 6.221, 22.716], [-3.317, 3.58, 22.716], [-7.279, 9.523, 22.716], [-6.619, 6.882, 22.716], [-5.958, 4.24, 22.716], [-9.26, 7.542, 22.716], [0.425, 1.819, 24.93], [-6.839, 11.064, 24.93], [-2.216, 2.479, 24.93], [2.406, 3.8, 24.93], [-8.82, 9.083, 24.93], [-5.518, 5.781, 24.93], [-0.896, 7.102, 24.93], [-0.235, 4.46, 24.93], [-8.159, 6.441, 24.93], [-3.537, 7.762, 24.93], [-2.877, 5.121, 24.93], [-6.178, 8.422, 24.93]]}, "structure_relaxed_by_DFT": {"cell_angstrom": [[3.962, 3.962, 0.0], [-11.886, 7.924, 0.0], [0.0, 0.0, 30.43]], "elements": ["K", "K", "K", "K", "K", "F", "F", "F", "F", "F", "Mg", "Mg", "Mg", "Mg", "Mg", "F", "F", "F", "F", "F", "F", "F", "F", "F", "F", "K", "K", "K", "K", "K", "F", "F", "F", "F", "F", "Mg", "Mg", "Mg", "Mg", "Mg", "F", "F", "F", "F", "F", "F", "F", "F", "F", "F", "K", "K", "K", "K", "K", "F", "F", "F", "F", "F", "Mg", "Mg", "Mg", "Mg", "Mg", "F", "F", "F", "F", "F", "F", "F", "F", "F", "F", "Ir", "Ir", "Ir", "Ir", "Ir", "Ir", "Ir", "Ir", "Ir", "Ir", "Ir", "Ir", "Ir", "Ir", "Ir", "Ir", "Ir", "Ir", "Ir", "Ir", "Ir", "Ir", "Ir", "Ir", "Ir", "Ir", "Ir", "Ir", "Ir", "Ir", "Ir", "Ir", "Ir", "Ir", "Ir", "Ir", "Ir", "Ir", "Ir", "Ir", "Ir", "Ir", "Ir", "Ir", "Ir", "Ir", "Ir", "Ir"], "positions_angstrom": [[-7.924, 7.924, 5.567], [-3.962, 3.962, 5.567], [-3.962, 7.924, 5.567], [-11.886, 7.924, 5.567], [0.0, 3.962, 5.567], [-5.943, 9.905, 5.5], [-1.981, 5.943, 5.5], [-5.943, 5.943, 5.5], [1.981, 1.981, 5.5], [-1.981, 1.981, 5.5], [-5.943, 9.906, 7.466], [-1.981, 5.943, 7.466], [-5.943, 5.943, 7.466], [1.981, 1.981, 7.466], [-1.981, 1.981, 7.466], [-7.924, 9.905, 7.494], [-3.962, 5.943, 7.494], [-7.924, 5.943, 7.494], [0.0, 1.981, 7.494], [0.0, 5.943, 7.494], [-5.943, 7.924, 7.494], [-1.981, 3.962, 7.494], [-5.943, 3.962, 7.494], [-9.905, 7.924, 7.494], [1.981, 3.962, 7.494], [-7.924, 7.924, 9.465], [-3.962, 3.962, 9.465], [-3.962, 7.924, 9.465], [0.0, 0.0, 9.465], [0.0, 3.962, 9.465], [-5.943, 9.905, 9.465], [-1.981, 5.943, 9.465], [-5.943, 5.943, 9.465], [1.981, 1.981, 9.465], [-1.981, 1.981, 9.465], [-5.937, 9.906, 11.444], [-1.978, 5.945, 11.439], [-5.945, 5.948, 11.444], [1.98, 1.988, 11.447], [-1.973, 1.977, 11.448], [-7.923, 9.909, 11.495], [-3.964, 5.945, 11.475], [-7.923, 5.948, 11.458], [0.004, 1.981, 11.464], [0.01, 5.942, 11.48], [-5.943, 7.928, 11.463], [-1.976, 3.956, 11.484], [-5.941, 3.968, 11.471], [-9.904, 7.93, 11.494], [1.986, 3.963, 11.46], [-7.92, 7.931, 13.463], [-3.959, 3.965, 13.462], [-3.955, 7.924, 13.46], [0.014, -0.003, 13.462], [-0.002, 3.971, 13.46], [-5.9, 9.882, 13.445], [-1.973, 5.952, 13.417], [-5.984, 5.98, 13.451], [1.94, 2.041, 13.462], [-1.919, 1.919, 13.468], [-5.944, 9.922, 15.389], [-1.974, 5.946, 15.356], [-5.935, 5.952, 15.402], [2.006, 1.976, 15.408], [-1.969, 1.99, 15.42], [-7.919, 9.89, 15.394], [-3.955, 5.948, 15.396], [-7.928, 6.004, 15.569], [0.034, 1.998, 15.617], [0.011, 5.918, 15.405], [-5.934, 7.952, 15.536], [-1.97, 3.963, 15.387], [-5.949, 3.966, 15.414], [-9.928, 7.929, 15.398], [2.056, 3.96, 15.648], [0.379, 1.841, 18.327], [-6.864, 11.092, 18.346], [-2.259, 2.523, 18.389], [2.378, 3.836, 18.322], [-8.843, 9.106, 18.355], [-5.54, 5.805, 18.396], [-0.915, 7.142, 18.367], [-0.276, 4.494, 18.363], [-8.175, 6.461, 18.333], [-3.561, 7.78, 18.363], [-2.918, 5.139, 18.372], [-6.203, 8.433, 18.34], [0.849, 3.364, 20.503], [-10.378, 8.659, 20.496], [-1.785, 4.037, 20.528], [-1.136, 1.382, 20.51], [-8.401, 10.635, 20.497], [-5.088, 7.336, 20.524], [-4.433, 4.682, 20.544], [0.18, 6.003, 20.524], [-7.735, 7.982, 20.514], [-7.08, 5.344, 20.517], [-2.451, 6.668, 20.516], [-5.757, 9.968, 20.493], [1.303, 4.899, 22.67], [1.964, 2.257, 22.67], [-1.338, 5.559, 22.67], [-0.678, 2.918, 22.67], [-0.017, 0.276, 22.67], [-4.64, 8.861, 22.67], [-3.98, 6.219, 22.67], [-3.319, 3.578, 22.67], [-7.281, 9.521, 22.67], [-6.621, 6.88, 22.67], [-5.961, 4.238, 22.67], [-9.262, 7.54, 22.67], [0.423, 1.817, 24.884], [-6.841, 11.062, 24.884], [-2.219, 2.477, 24.884], [2.404, 3.798, 24.884], [-8.822, 9.081, 24.884], [-5.52, 5.779, 24.884], [-0.898, 7.1, 24.884], [-0.238, 4.458, 24.884], [-8.162, 6.439, 24.884], [-3.539, 7.76, 24.884], [-2.879, 5.119, 24.884], [-6.181, 8.42, 24.884]]}, "run_times": ["search of a film's placings with PET-MAD (123 atoms): 68 s on 16 vCPUs (AMD EPYC).", "r²SCAN+rVV10 relaxation of a slab, 5 runs (48 to 123 atoms): 63 to 296 s each on 16 vCPUs (AMD EPYC, Intel Xeon).", "r²SCAN+rVV10 levels of a slab (123 atoms): 98 s on 16 vCPUs (AMD EPYC)."]}